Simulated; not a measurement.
{"formula": "Ag2InGaSe4", "space_group": "I-4", "property": "point defect", "of": {"defect": "Sn on In's site"}, "method": {"name": "HSE06 supercell at one k-point, with the atoms held where r²SCAN+rVV10 left them after a search in PBEsol, and corrected for its size", "program": "VASP 6.6.1, with our DFT code for the band gap and the permittivities, and pydefect 0.10.1 for the correction"}, "notes": ["Charges from +1 to −1 were calculated, in a supercell of 48 atoms whose images lie 11.1 Å apart. There, at one mean-value k-point, away from Γ, VASP relaxed ten defect structures with PBEsol, and then, with r²SCAN+rVV10, the best at each charge that the defect held. A relaxation stops, often at its first step in the second functional, once it is predicted to gain under 4 meV more in the first or 8 meV in the second, and that gain is counted. One that runs out of steps may have up to 50 meV left. The size correction (after Kumagai and Oba) uses a static permittivity of 10.7 to 11.0 by axis.", "Only the nearest neighbours are listed, so longer bonds may be left out.", "The remaining notes are on the crystal's structure and ground state.", "r²SCAN+rVV10 puts Cu's and Ag's filled d levels too high, so such a compound's gap is typically 0.6 to 1.1 eV too narrow, and can close."], "caution": "Some of these results are doubtful; see the notes after them.", "values": {"host_band_gap_eV": 1.18, "stable_charges": [1, 0], "further_charges_may_be_stable": true, "transition_levels": [{"charges": "+1/0", "above_valence_band_eV": null, "below_conduction_band_eV": null}]}, "structure": {"cell": {"a": 6.048, "c": 11.377}, "sites": [["Ag", "2a", 0, 0, 0], ["Ag", "2c", 0, 0.5, 0.25], ["In", "2b", 0, 0, 0.5], ["Ga", "2d", 0, 0.5, 0.75], ["Se", "8g", 0.2316, 0.2643, 0.6312]], "relaxed_in": "r²SCAN+rVV10", "starting_structure": "a calculated one from the Materials Project"}, "ground_state": {"method": "r²SCAN+rVV10", "program": "our DFT code", "energy_above_hull_meV_per_atom": 1, "magnetic_order": "none"}, "notes_on_the_results": {"notes": ["VASP then ran HSE06 on three of the defect's structures and on the perfect cell, with the atoms held. Those are the states that were stable in r²SCAN or might become so, and the hybrid hasn't tested any other charge. The valence-band top is the perfect cell's highest level, moved by r²SCAN's step from its k-point to the true top, and the gap of 1.2 eV is HSE06's by our DFT code.", "As the Fermi level rises through the gap, the defect's charge goes from +1 to 0. (+1/0) isn't settled: at a charge of 0, the search for a trapped electron found only one that has at most a quarter of its orbital on any one atom, and whose depth this method can't give. It isn't known whether the defect can turn negative.", "Counting from the valence-band top, the study from r²SCAN+rVV10's energies, in the same gap, has (+1/0) at 1.17 eV.", "At a charge of +1, it has 4 Se at 2.57 Å, where In had 4 Se at 2.60 Å.", "These further numbers aren't settled. By HSE06's own states, at +1, 0 and −1, (+1/0) lies 0.13 eV inside the conduction band."], "on_the_method": {"known_error": "Twenty donors' levels were 0.13 eV from measured ones on average, but the eight deeper than 0.1 eV were 0.3 off and the worst 1.2."}}, "run_times": {"this_property": ["Our DFT code, r²SCAN single point, 2 runs (8 atoms): 7 s (4×4×4 k-mesh) and 19 s (200 k-points) on 4 vCPUs (AMD EPYC).", "Our DFT code, r²SCAN single point with band energies, 2 runs (8 atoms, 5×5×5 k-mesh): 12 s (bands at 3 k-points) and 23 s (bands at 97 k-points) on 4 vCPUs (AMD EPYC).", "Our DFT code, HSE06 single point (8 atoms, 75 k-points): 30 s on 16 vCPUs (AMD EPYC).", "Our DFT code, r²SCAN single point with band energies (8 atoms, 5×5×5 k-mesh, bands at 4 k-points): 10 s on 4 vCPUs (AMD EPYC).", "Our DFT code, r²SCAN DFPT Γ-point phonons, permittivity and Born charges with their ground state (8 atoms, 200 k-points, further k-points of its own for the field's response): 5.1 min on 4 vCPUs (Intel Xeon 6975P-C).", "pydefect, finite-size charge corrections, 15 runs: 1 to 4 s each on 4 vCPUs, summing to 32 s.", "Its runs, timed or not, include those on the perfect crystal, and the semilocal search for the defect's structures."]}}